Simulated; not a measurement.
{"formula": "K8TiP4", "space_group": "Fd-3m", "property": "spin–orbit splittings at the band edges", "method": {"name": "r²SCAN with spin–orbit coupling", "program": "dft", "known_error": "In our tests on 11 semiconductors with no atom heavier than tellurium, r²SCAN's split-off energies were typically 5% under the measured ones (in Carrier and Wei, arXiv:cond-mat/0403409), while its gaps are usually too narrow, and its spin splittings have had only one test against measurement (Sakano et al., arXiv:1205.3005)."}, "notes": ["The bands, and so the gap, were made self-consistent with spin–orbit coupling, with no atom moved.", "The crystal has an inversion, which with time reversal keeps every level twofold, so no band's spins are split."], "caution": "The crystal's structure or ground state is in some doubt; see the notes after the results.", "structure": {"origin_choice": 2, "cell": {"a": 14.887}, "sites": [["K", "16c", 0, 0, 0], ["K", "48f", 0.4023, 0.125, 0.125], ["Ti", "8a", 0.125, 0.125, 0.125], ["P", "32e", 0.2208, 0.2208, 0.2208]], "relaxed_in": "r²SCAN+rVV10", "starting_structure": "a guess, made by putting other elements into another crystal's structure, and relaxing or resizing it with learned potentials"}, "values": {"r²SCAN_gap_without_the_coupling_eV": 0.91, "r²SCAN_gap_with_the_coupling_eV": 0.9, "valence_top_at": "Γ", "conduction_bottom_at": "Γ", "valence_spin_splitting_meV": 0, "valence_spin_splitting_coefficient_α_eV_Å": 0, "conduction_spin_splitting_meV": 0, "conduction_spin_splitting_coefficient_α_eV_Å": 0}, "ground_state": {"method": "r²SCAN+rVV10", "program": "dft", "energy_above_hull_meV_per_atom": 0, "magnetic_order": "none"}, "notes_on_the_results": {"notes": ["Without the coupling, the valence edge at Γ is a threefold level. With it, the second pair of levels there lies under 1 meV lower than the first, and the third 17 meV lower. The closest fit to one threefold level has a split-off energy of 17 meV. That doesn't count as a value, since without the coupling another level lies only 188 meV beyond it, and may be among those pairs.", "Without the coupling, the conduction edge isn't a threefold level that lies clear of the other bands, so it gets no split-off energy.", "The remaining notes are on the crystal's structure and ground state.", "At its size, the gap in r²SCAN+rVV10 is typically 20 to 40% too narrow, by our tests, and can be under half the real one."]}, "run_times": {"this_property": ["r²SCAN single point, 2 runs (26 atoms): 19 s (16 k-points) and 42 s (4×4×4 k-mesh) on 4 vCPUs (Intel Xeon).", "r²SCAN single point with band energies (26 atoms, 3×3×3 k-mesh, bands at 22 k-points): 20 s on 16 vCPUs (Intel Xeon).", "r²SCAN single point with band energies (26 atoms, 3×3×3 k-mesh, bands at 2 k-points): 23 s on 4 vCPUs (Intel Xeon).", "r²SCAN+SOC single point with band energies (26 atoms, 3×3×3 k-mesh, with a search for the band edges over many further k-points): 13 s on 16 vCPUs (AMD EPYC).", "Together these used 14 vCPU-minutes."]}}